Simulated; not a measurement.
{"formula": "EuCu4Ga", "space_group": "Cmmm", "property": "Mössbauer parameters", "of": {"nucleus": "151Eu"}, "method": {"name": "r²SCAN", "program": "dft", "known_error": "In our tests its isomer shifts missed 26 measured ones by 1.3 mm/s on average, of a range of 14."}, "notes": ["The parameters are for atoms at rest. Velocities are for the γ ray of 21.54 keV. The coupling is eQVzz, for the ground level's tabulated quadrupole moment Q of +903 mb (Stone, IAEA, INDC(NDS)-0833, 2021).", "The isomer shift is against EuF₃, from the density at the nucleus by a straight line that is fitted to the measured shifts of 26 sites. It spreads the shifts of Eu(II) about half as widely again as they are measured. For Eu(III) it has held only in oxides and a fluoride. Beside Cl and Br, r²SCAN left that ion partly divalent, and its shift 4 mm/s too low. We haven't compared this nucleus's calculated couplings with measured ones.", "Spin–orbit coupling is left out, which can move the gradients at and beside Eu. In our tests it moved some heavy elements' by next to nothing, and Bi's in Bi₂Se₃ by over half.", "The gradients are those of the magnetic state, whose order, uneven filling of the orbitals or slight distortion can give a site a gradient or an asymmetry that the structure's symmetry forbids.", "In a metal, Eu that is really trivalent or of intermediate valence can come out too nearly divalent, with a shift that is several mm/s too low.", "The remaining notes are on the crystal's structure and ground state.", "r²SCAN puts Eu's filled 4f levels too high, which narrows the gap of a compound of divalent Eu or closes it, and its volume can be 5% too small. It also binds trivalent Eu too weakly, by about 0.6 eV for each Eu atom beyond its usual error, in our test against measurement.", "r²SCAN can choose the wrong magnetic order in a metal."], "caution": "The crystal's structure or ground state is in some doubt; see the notes after the results.", "values": {"sites": {"Eu": {"isomer_shift_mm_per_s": -6.1, "quadrupole_coupling_mm_per_s": 10.57, "Vzz_1e21_V_per_m2": 8.41, "asymmetry": 0.29, "Vzz_axis": "along c"}}}, "structure": {"cell": {"a": 5.193, "b": 8.893, "c": 4.075}, "sites": [["Eu", "2a", 0, 0, 0], ["Cu", "4f", 0.25, 0.25, 0.5], ["Cu", "4i", 0, 0.3313, 0], ["Ga", "2c", 0.5, 0, 0.5]], "relaxed_in": "r²SCAN", "starting_structure": "a guess, made by putting other elements into another crystal's structure, and relaxing or resizing it with learned potentials"}, "ground_state": {"method": "r²SCAN", "program": "dft", "energy_above_hull_meV_per_atom": 0, "magnetic_order": "antiferromagnetic", "kind_of_order_is_decided_in_this_method": false}, "notes_on_the_results": {"notes": ["No hyperfine field is given, since in our tests at Eu and Gd its contact part was 3 to 8 times the whole measured field.", "The remaining notes are on the crystal's structure and ground state.", "The magnetic order is undecided, since the lowest states are too close to rank with confidence."]}, "run_times": {"this_property": ["r²SCAN single point with electric field gradients, 2 runs (12 atoms, spin-polarised): 77 s (500 k-points) and 2.1 min (1,152 k-points) on 16 vCPUs (Intel Xeon)."]}}